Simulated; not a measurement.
{"formula": "Y3Pt2Si3", "space_group": "Cmcm", "property": "plasma frequency and Fermi velocity", "method": {"name": "r²SCAN", "program": "The DFT code and BoltzTraP2 26.3.1", "known_error": "In our tests on 28 metals, its plasma frequencies missed the measured ones by 13% in the median and were mostly too high, most of all in the magnets Fe and FeSn, at 1.7 and 2.6 times the measured."}, "notes": ["BoltzTraP2 interpolated the bands from 836 irreducible k-points. The sums over the Fermi surface are at 300 K, without spin–orbit coupling. The plasma frequency is Drude's, unscreened. All electrons are taken to have one mean free path λ, which isn't calculated. Correlations that make electrons heavier are left out."], "values": {"plasma_frequency_eV": 2.76, "rms_fermi_velocity_1e5_m_per_s": 4.84, "resistivity_times_mean_free_path_1e-16_ohm_m2": 33.1, "lowest_plasma_frequency_eV": 1.98, "highest_plasma_frequency_eV": 3.39, "resistivity_times_mean_free_path_along_best_axis_1e-16_ohm_m2": 24.0, "resistivity_times_mean_free_path_along_worst_axis_1e-16_ohm_m2": 57.2}, "structure": {"cell": {"a": 4.267, "b": 10.336, "c": 14.21}, "sites": [["Y", "4c", 0, 0.1251, 0.25], ["Y", "8f", 0, 0.4046, 0.11], ["Pt", "8f", 0, 0.3093, 0.6019], ["Si", "4c", 0, 0.8281, 0.25], ["Si", "8f", 0, 0.1124, 0.0352]], "relaxed_in": "r²SCAN", "starting_structure": "a calculated one from the Alexandria database"}, "ground_state": {"method": "r²SCAN", "program": "dft", "energy_above_hull_meV_per_atom": 1, "magnetic_order": "none"}, "notes_on_the_results": {"notes": ["The plasma frequency is 3.39 eV along a, 2.72 along b and 1.98 along c, with a root mean square of 2.76. On their own k-mesh, these sums have 0.24 states per eV and atom at the Fermi level.", "The resistivity times λ is 24.0 × 10⁻¹⁶ Ω m² along a, 31.6 along b and 57.2 along c, with a harmonic mean of 33.1."]}, "run_times": {"this_property": ["r²SCAN single point with band energies, 7 runs (16 atoms, 160 k-points): from 13 s (bands at 60 k-points) to 45 s (bands at 836 k-points) on 16 vCPUs, summing to 3.8 min.", "BoltzTraP2, band interpolation and Boltzmann transport, 4 runs (16 atoms, 8 bands): from 3 s (60 irreducible k-points) to 6 s (836 irreducible k-points) on 4 vCPUs (Intel Xeon), summing to 15 s.", "Together these used 62 vCPU-minutes."]}}